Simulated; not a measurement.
{"formula": "LiPm2FeO6", "space_group": "R-3", "property": "Bader charges", "method": {"name": "r²SCAN+U (U = 2.5 eV on Fe), with Bader's analysis of the density", "program": "our DFT code", "known_error": "In our tests on ten compounds of lanthanides with 4f in the core, our DFT code's charge on the lanthanide was 0.03 to 0.08 e higher than VASP's, and no other element's differed by more."}, "notes": ["A Bader charge is not an oxidation state: in a salt it's usually smaller, and in an alloy it also counts how the atoms share the space.", "Our own script averages the atoms' charges, and gives any maximum of the density on a bond between two like atoms of a non-metal or metalloid to those atoms.", "The remaining notes are on the crystal's structure and ground state.", "Pm is calculated as trivalent, with its 4f electrons held in the core, so their moment and levels are left out. Its PAW file is pslibrary's, regenerated with an added f projector that was set by agreement with VASP.", "In our tests on oxides, the gap in r²SCAN with a U missed measured ones by 0.5 eV on average, and was about as often too wide as too narrow.", "r²SCAN+U can choose the wrong magnetic order, or give one to a crystal that really has none."], "values": {"mean_charges_e": {"Li": 0.9, "Pm": 2.22, "Fe": 1.99, "O": -1.22}, "mean_basin_volumes_Å3": {"Li": 2.6, "Pm": 15.1, "Fe": 5.9, "O": 11.6}}, "structure": {"cell": {"a": 5.421, "c": 12.729}, "sites": [["Li", "3a", 0, 0, 0], ["Pm", "6c", 0, 0, 0.2501], ["Fe", "3b", 0, 0, 0.5], ["O", "18f", 0.0188, 0.443, 0.2486]], "relaxed_in": "r²SCAN+U (U = 2.5 eV on Fe)", "starting_structure": "a guess, made by putting other elements into another crystal's structure, and relaxing or resizing it with learned potentials"}, "ground_state": {"method": "r²SCAN+U", "program": "our DFT code", "energy_above_hull_meV_per_atom": 0, "magnetic_order_without_4f_moments": "antiferromagnetic"}, "run_times": {"this_property": ["Our DFT code, r²SCAN+U single point with Bader charges (20 atoms, 216 k-points, spin-polarised): 25 s on 16 vCPUs (AMD EPYC)."]}}